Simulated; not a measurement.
{"formula": "Ba4Ga3Sn", "space_group": "Pmm2", "property": "Bader charges", "method": {"name": "r²SCAN, with Bader's analysis of the density", "program": "our DFT code", "known_error": "In our tests on over 100 crystals, our DFT code's and VASP's mean charges of an element differed by 0.01 e in the median, and by about 0.3 e at most, in perchlorates, where our DFT code's match a calculation with all the electrons."}, "notes": ["Sites are numbered by element in the order of the structure's list, and are given only where an element's atoms differ by 0.05 e or more.", "A Bader charge is not an oxidation state: in a salt it's usually smaller, and in an alloy it also counts how the atoms share the space.", "Our own script averages the atoms' charges, and gives any maximum of the density on a bond between two like atoms of a non-metal or metalloid to those atoms.", "Electrons between the atoms, as in an electride, count as an atom's unless the density has a maximum there.", "The values leave out spin–orbit coupling."], "caution": "The crystal's structure or ground state is in some doubt; see the notes after the results.", "structure": {"cell": {"a": 4.56, "b": 5.135, "c": 12.57}, "sites": [["Ba", "1a", 0, 0, 0], ["Ba", "1b", 0, 0.5, 0.4945], ["Ba", "1c", 0.5, 0, 0.7144], ["Ba", "1d", 0.5, 0.5, 0.219], ["Ga", "1a", 0, 0, 0.3043], ["Ga", "1b", 0, 0.5, 0.7865], ["Ga", "1c", 0.5, 0, 0.4082], ["Sn", "1d", 0.5, 0.5, 0.9206]], "relaxed_in": "r²SCAN", "starting_structure": "a calculated one from the Alexandria database"}, "values": {"mean_charges_e": {"Ba": 1.13, "Ga": -1.05, "Sn": -1.35}, "charges_of_unlike_sites_e": {"Ga1": -1.09, "Ga2": -0.98, "Ga3": -1.08}, "mean_basin_volumes_Å3": {"Ba": 33.9, "Ga": 37.8, "Sn": 45.3}}, "ground_state": {"method": "r²SCAN", "program": "our DFT code", "energy_above_hull_meV_per_atom": 75, "magnetic_order": "ferromagnetic", "kind_of_order_is_decided_in_this_method": false}, "notes_on_the_results": {"notes": ["The remaining notes are on the crystal's structure and ground state.", "The magnetic order is undecided, since the lowest states are too close to rank with confidence. DFT often gives a metal weak moments that the real one lacks, so this one's may not be real."]}, "run_times": {"this_property": ["Our DFT code, r²SCAN single point with Bader charges (8 atoms, 294 k-points, spin-polarised): 69 s on 16 vCPUs (AMD EPYC)."]}}